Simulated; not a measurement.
{"title": "Diffusion of La through Ti₅Si₃, by Ti vacancies", "series": ["Guests in Ti₅Si₃, on the Ti site", "La in silicides, on a metal's site"], "method": "Plane-wave PAW DFT in our DFT code, in a neutral periodic cell of the ideal crystal, of fixed size, at 0 K, with no zero-point energy or spin–orbit coupling. The learned potential PET-OMat-S 1.0 proposed starting structures, and gives none of the values. r²SCAN relaxed them with quicker settings: a 2×2×2 k-mesh, a smearing of 0.2 eV, coarser grids, larger cores for a host's late metals, and plane waves that fade out around 390 eV. r²SCAN's energies are single points at those structures, on a 5×5×5 mesh (interpolated from a coarser one) with that cutoff at 390 eV and a search for lower electronic and magnetic states, and are extrapolated from a smearing of 0.1 eV to none. PBEsol, RPBE and optB86b-vdW gave single points on the coarse mesh, with spin only where r²SCAN has moments and with those structures stretched to each one's own lattice, and take r²SCAN's correction for the mesh.", "search": "The potential found 23 forms and tried 104 paths between them. r²SCAN then made 19 relaxations, screened the saddles that could matter by single points, and made 18 climbing-image elastic bands, from bent starts. No saddle's vibrations were calculated. The search allows one vacancy, within 5.7 Å of the guest, and at most one host atom on a wrong site, so it leaves out clusters of vacancies. This is diffusion through the perfect lattice, while in a real film grain boundaries are often much faster.", "definitions": "The migration barrier is the highest saddle of the lowest path found on which the guest can travel without end, over the defect's lowest form. The pair has to travel as a whole, so the vacancy must also get round the guest, or leave it and come back. A binding energy is positive where the two attract. The activation energies are the highest saddle over the lone guest on its site, with and without the cost of making the vacancy, and hold at low temperature while few guests are paired. But where a vacancy costs less than the binding energy, most guests on these sites are paired in equilibrium, so the one with equilibrium vacancies counts from the pair, and equals the migration barrier. Clusters aren't allowed for. A guest that prefers another sort of site has to pay that difference too. A removed host atom goes to a reservoir at either of two limits. Each is where the host meets that pure element (hexagonal close-packed Ti; diamond-cubic Si) or, if that comes first, where the other element's vacancies cost nothing. Each method has its own limits, which are named as in r²SCAN. These are outer bounds, which ignore antisites, the host's other compounds and any that the guest would form. A relaxation volume is by how much the defect would swell the crystal at a fixed shape (which the bulk modulus also assumes), and directions are on the conventional cell's three axes.", "known_errors": "Against measurements, the main method's activation energies with equilibrium vacancies, taken at a pure element's chemical potential or midway between the two and not at these records' narrower limits, were 51% off on average (2.25 eV, and at worst 101% too high, for Mo in MoSi₂) for 10 cases in TiC, ZrC, NbC, NiAl, MoSi₂, TiSi₂, CoSi₂ and TiN, and 9 were too high. That misses our mark for the values. The other functionals erred alike. The cell's size and the search's limits explain a part. The rest, which wasn't tested, is probably that real samples are off stoichiometry, and diffuse by clusters of defects or along boundaries. So diffusion in a real film may be many decades faster. The barrier wasn't checked apart from the other terms. In tests, a final mesh 1.6 times as dense moved 9 barriers by 0.01 eV on average (0.4% of their size, and 0.03 eV at most), and 21 vacancies' formation energies by 0.03 eV on average (1.4% of their size, and 0.13 eV at most). Cells of twice the size moved 14 barriers by 0.09 eV on average (3.0% of their size, and 0.39 eV at most), and 12 vacancies' formation energies by 0.07 eV on average (2.3% of their size, and 0.29 eV at most). VASP in our DFT code's place moved 7 barriers by 0.01 eV on average (0.3% of their size, and 0.02 eV at most), and 4 vacancies' formation energies by 0.01 eV on average (0.3% of their size, and 0.02 eV at most). The search can miss a lower path or form. Of 53 routes that a test searched again, twice as hard and with other potentials, 4 ended with a saddle or a resting form over 0.1 eV lower, and 2 with one that much higher, by up to 23% of the barrier. Binding energies are less sure in proportion. The denser mesh moved 7 of them by 0.03 eV on average (9% of their size, and 0.06 eV at most), and the larger cells moved 10 by 0.04 eV (10%, and 0.14 eV at most).", "doubts": ["Some of these results are doubtful; see the notes after them."], "host": {"name": "Ti₅Si₃", "structure": "Mn₅Si₃ type", "space_group": "P6_3/mcm (193)", "r²SCAN lattice constants, Å": [7.444, 7.444, 5.113], "r²SCAN bulk modulus, GPa": 148, "supercell": "144 sites, at least 12.89 Å from their images", "formation energy, eV per atom": {"r²SCAN": -0.81, "PBEsol": -0.84, "RPBE": -0.75, "optB86b-vdW": -0.78}, "r²SCAN chemical potentials, in eV from the pure elements'": {"Ti-rich": {"Ti": 0.0, "Si": -2.17}, "Si-rich": {"Ti": -1.3, "Si": 0.0}}}, "values": {"migration barrier, eV": {"r²SCAN": 3.14, "PBEsol": 2.99, "RPBE": 2.72, "optB86b-vdW": 2.97}, "vacancy's formation energy, eV": {"against pure Ti": {"r²SCAN": 2.87, "PBEsol": 3.0, "RPBE": 2.67, "optB86b-vdW": 2.82}, "Ti-rich": {"r²SCAN": 2.87, "PBEsol": 3.0, "RPBE": 2.67, "optB86b-vdW": 2.82}, "Si-rich": {"r²SCAN": 1.56, "PBEsol": 1.66, "RPBE": 1.47, "optB86b-vdW": 1.58}}, "activation energy with equilibrium vacancies, eV": {"Ti-rich": {"r²SCAN": 5.38, "PBEsol": 5.44, "RPBE": 4.96, "optB86b-vdW": 5.22}, "Si-rich": {"r²SCAN": 4.07, "PBEsol": 4.1, "RPBE": 3.76, "optB86b-vdW": 3.98}}, "binding energy of the lowest pair, eV": {"r²SCAN": 0.63, "PBEsol": 0.55, "RPBE": 0.42, "optB86b-vdW": 0.58}, "activation energy at a fixed concentration of vacancies, eV": {"r²SCAN": 2.51, "PBEsol": 2.44, "RPBE": 2.29, "optB86b-vdW": 2.39}, "the path's highest hop that moves the guest": {"in which": "the guest moves 1.08 Å", "its top over the lowest pair, eV": {"r²SCAN": 0.77, "PBEsol": 0.7, "RPBE": 0.65, "optB86b-vdW": 0.74}}, "directions": "That barrier is for travel along [0 0 1] or any equivalent. A vacancy that goes further than 5.7 Å from the guest wasn't tried, and might open more directions at that barrier.", "migration barrier in all three dimensions (an upper bound), eV": {"r²SCAN": 4.74, "PBEsol": 4.54, "RPBE": 4.25, "optB86b-vdW": 4.56}, "agreement": "r²SCAN, PBEsol, RPBE and optB86b-vdW put the migration barrier from 2.72 to 3.14 eV, a spread of 13% of r²SCAN's value."}, "rates": {"about": "Each is log₁₀ of a rate in s⁻¹, as ν exp(−E/kT) with that functional's energy. ν is 5.3 THz, the frequency in a sine-shaped well of the limiting hop's r²SCAN height, length and mass. That leaves out the entropy and the number of equivalent hops, which can add two or more decades, and an error of 0.1 eV is 0.75 decades at 400 °C.", "one pair's passages over the highest saddle": {"100 °C": {"r²SCAN": -29.7, "PBEsol": -27.7, "RPBE": -23.9, "optB86b-vdW": -27.4}, "400 °C": {"r²SCAN": -10.8, "PBEsol": -9.7, "RPBE": -7.6, "optB86b-vdW": -9.5}, "800 °C": {"r²SCAN": -2.0, "PBEsol": -1.3, "RPBE": -0.0, "optB86b-vdW": -1.2}}}, "the lowest form, in r²SCAN": {"form": "The guest lies off the sites, 1.64 Å from the nearest. Empty sites: Ti (1.6 Å from the guest), Ti (1.7 Å from the guest).", "guest's nearest atoms' distances, Å": {"Ti": [2.67, 3.06, 3.06, 3.44, 3.44, 3.45, 3.45], "Si": [2.72, 3.18, 3.19]}, "guest's moment, μB": 0.0, "relaxation volume, Å³": 10.7, "atoms around the guest (x y z from it, Å)": "Ti 1.33 2.32 0.00; Si -1.37 -2.35 0.00; Ti -0.68 -1.17 2.74; Ti -0.68 -1.17 -2.74; Si 3.14 0.49 0.00; Si -1.16 2.97 0.00; Ti 2.14 0.55 2.64; Ti 2.14 0.55 -2.64; Ti -0.61 2.13 2.64; Ti -0.61 2.13 -2.64"}, "the highest saddle, in r²SCAN": {"on a hop in which": "an atom of Ti moves 3.01 Å", "that atom's nearest atoms' distances, Å": {"Si": [2.36, 2.4, 2.41], "Ti": [2.63, 2.73]}, "guest's nearest atoms' distances, Å": {"Si": [2.77, 2.82, 2.95, 3.09, 3.2], "Ti": [2.96, 3.07, 3.1, 3.28, 3.33, 3.41, 3.42, 3.45, 3.57]}, "guest's moment, μB": 0.0, "relaxation volume, Å³": 18.3, "atoms around the guest (x y z from it, Å)": "Si 2.42 1.25 0.47; Si -2.41 -1.44 0.26; Si 0.56 -1.55 -2.45; Ti 0.18 2.93 0.36; Ti -2.83 1.17 0.24; Si 1.42 -2.73 0.23; Ti -1.84 -0.46 -2.45; Si 0.62 -1.31 2.85; Ti 2.95 -0.95 -1.06; Ti 1.07 1.23 2.91; Ti -1.80 -0.43 2.87; Ti -0.86 -3.14 -1.03; Ti 2.91 -1.00 1.54"}, "path": {"about": "Energies here are r²SCAN's with the quicker settings, over form A, which is the lowest with the final ones. These hops can be repeated without end, and each round advances the guest by 2.56 Å along [0 0 1] on average.", "forms": {"A": {"energy, eV": 0.0, "form": "The guest lies off the sites, 1.64 Å from the nearest. Empty sites: Ti (1.6 Å from the guest), Ti (1.7 Å from the guest)."}, "B": {"energy, eV": 0.58, "form": "The guest is on a site of Ti, 0.28 Å from its centre. Empty site: Ti (3.2 Å from the guest)."}, "C": {"energy, eV": 0.62, "form": "The guest is on a site of Ti, 0.32 Å from its centre. Empty site: Ti (4.9 Å from the guest)."}, "D": {"energy, eV": 0.77, "form": "The guest is on a site of Ti, 0.62 Å from its centre. Empty site: Ti (2.7 Å from the guest)."}, "E": {"energy, eV": 0.68, "form": "The guest lies off the sites, 1.65 Å from the nearest. Empty sites: Ti (1.6 Å from the guest), Ti (1.6 Å from the guest)."}}, "hops": [{"from": "B", "to": "C", "in which": "an atom of Ti moves 2.27 Å", "top, eV": 2.2}, {"from": "C", "to": "D", "in which": "an atom of Ti moves 3.01 Å", "top, eV": 3.13}, {"from": "D", "to": "E", "in which": "the guest moves 1.08 Å", "top, eV": 0.78}, {"from": "E", "to": "D", "in which": "the guest moves 1.08 Å", "top, eV": 0.78}, {"from": "D", "to": "C", "in which": "an atom of Ti moves 3.01 Å", "top, eV": 3.13}, {"from": "C", "to": "B", "in which": "an atom of Ti moves 2.27 Å", "top, eV": 2.2}, {"from": "B", "to": "B", "in which": "an atom of Ti moves 2.33 Å", "top, eV": 2.06}]}, "notes_on_the_results": {"doubts": ["A host atom's hop limits the path, and atoms can take wrong sites well under its top. Cycles with two host atoms on wrong sites weren't tried, so the barrier is an upper bound."]}, "run_times": ["r²SCAN relaxation of the perfect supercell, in our DFT code (144 atoms): 132 s on 16 vCPUs (AMD EPYC).", "r²SCAN single points at the full cutoff, on the fine mesh with a search for lower electronic states, and on the coarse mesh, in our DFT code, 2 runs (143 to 144 atoms): 1,320 to 3,251 s each on 32 vCPUs (AMD EPYC).", "single points in PBEsol, RPBE, optB86b-vdW, in our DFT code, 2 runs (143 to 144 atoms): 230 to 1,981 s each on 8 vCPUs (AMD EPYC).", "relaxations of a reference crystal or molecule in each functional, in our DFT code, 8 runs (2 to 16 atoms): 5 to 34 s each on 8 vCPUs (AMD EPYC).", "a search for forms and paths with the learned potential PET-OMat-S 1.0, which only proposes structures (143 atoms): 838 s on 8 vCPUs (AMD EPYC).", "a stretch of the search for the lowest path, which is many r²SCAN relaxations and elastic bands, in our DFT code (143 atoms): 568 s on one H100.", "r²SCAN single points at the full cutoff, on the fine mesh with a search for lower electronic states, and on the coarse mesh, in our DFT code, 5 runs (143 to 144 atoms): 102 to 150 s each on one H100.", "single points in PBEsol, RPBE, optB86b-vdW, in our DFT code, 2 runs (143 to 144 atoms): 14 to 101 s each on one H100.", "a search for single sites' forms with the learned potential PET-OMat-S 1.0, which only proposes structures, 2 runs (143 to 144 atoms): 119 to 348 s each on 4 vCPUs (AMD EPYC, Intel Xeon).", "r²SCAN relaxations of one site, in our DFT code, 2 runs (143 to 144 atoms): 230 to 1,267 s each on 8 vCPUs (AMD EPYC)."]}